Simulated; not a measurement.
{"formula": "Y10Sn3Sb3", "space_group": "P-62m", "property": "plasma frequency and Fermi velocity", "method": {"name": "r²SCAN", "program": "The DFT code and BoltzTraP2 26.3.1", "known_error": "In our tests on 28 metals, its plasma frequencies missed the measured ones by 13% in the median and were mostly too high, most of all in the magnets Fe and FeSn, at 1.7 and 2.6 times the measured."}, "notes": ["BoltzTraP2 interpolated the bands from 720 irreducible k-points. The sums over the Fermi surface are at 300 K, without spin–orbit coupling. The plasma frequency is Drude's, unscreened. All electrons are taken to have one mean free path λ, which isn't calculated. Correlations that make electrons heavier are left out."], "caution": "The crystal's structure or ground state is in some doubt; see the notes after the results.", "values": {"plasma_frequency_eV": 2.0, "rms_fermi_velocity_1e5_m_per_s": 2.64, "resistivity_times_mean_free_path_1e-16_ohm_m2": 34.5, "lowest_plasma_frequency_eV": 1.95, "highest_plasma_frequency_eV": 2.1, "resistivity_times_mean_free_path_along_best_axis_1e-16_ohm_m2": 32.7, "resistivity_times_mean_free_path_along_worst_axis_1e-16_ohm_m2": 35.5}, "structure": {"cell": {"a": 8.96, "c": 6.474}, "sites": [["Y", "3f", 0.2431, 0, 0], ["Y", "3g", 0.7559, 0, 0.5], ["Y", "4h", "1/3", "2/3", 0.2505], ["Sn", "3f", 0.6088, 0, 0], ["Sb", "3g", 0.3898, 0, 0.5]], "relaxed_in": "r²SCAN", "starting_structure": "a calculated one from the Alexandria database"}, "ground_state": {"method": "r²SCAN", "program": "dft", "energy_above_hull_meV_per_atom": 0, "magnetic_order": "none", "kind_of_order_is_decided_in_this_method": false}, "notes_on_the_results": {"notes": ["The plasma frequency is 1.95 eV in the ab plane and 2.10 along c, with a root mean square of 2.00. On their own k-mesh, these sums have 0.62 states per eV and atom at the Fermi level.", "The resistivity times λ is 35.5 × 10⁻¹⁶ Ω m² in the ab plane and 32.7 along c, with a harmonic mean of 34.5.", "The remaining notes are on the crystal's structure and ground state.", "The magnetic order is undecided, since the lowest states are too close to rank with confidence."]}, "run_times": {"this_property": ["r²SCAN single point with band energies, 9 runs (16 atoms, 150 k-points): from 16 s (bands at 24 k-points) to 81 s (bands at 720 k-points) on 16 vCPUs (AMD EPYC), summing to 7.7 min.", "BoltzTraP2, band interpolation and Boltzmann transport, 5 runs (16 atoms, 8 bands): from 3 s (24 irreducible k-points) to 8 s (720 irreducible k-points) on 4 vCPUs (AMD EPYC), summing to 20 s.", "Together these used 2.1 vCPU-hours."]}}